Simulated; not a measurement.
{"formula": "MgSn(AsO4)2", "space_group": "C2/m", "property": "band gap under pressure", "method": {"name": "r²SCAN, from cells of slightly less and more volume with the shape and atoms relaxed, at 0 K", "program": "dft", "known_error": "In our tests of r²SCAN on nine mostly stiff crystals without moments, the gap's dE/d ln V was on average 1.0 eV from the measured one and its dE/dP 7 meV per GPa, though a soft crystal's error per GPa can be many times that."}, "notes": ["The slopes leave out spin–orbit coupling, which can change them.", "The remaining notes are on the crystal's structure and ground state.", "The gap in r²SCAN is typically 20 to 30% too narrow, by our tests."], "caution": "Some of these results are doubtful; see the notes after them.", "values": {"gap_slope_with_pressure_meV_per_GPa": 13.3, "gap_slope_with_log_volume_eV": -0.93, "least_direct_gap_slope_with_log_volume_eV": -1.02, "hydrostatic_bulk_modulus_GPa": 69.9}, "structure": {"cell": {"a": 8.145, "b": 5.498, "c": 6.575, "beta": 91.11}, "sites": [["Mg", "2a", 0, 0, 0], ["Sn", "2c", 0, 0, 0.5], ["As", "4i", 0.35, 0, 0.2505], ["O", "4i", 0.2416, 0, 0.0391], ["O", "4i", 0.246, 0, 0.4702], ["O", "8j", 0.0246, 0.2474, 0.7403]], "relaxed_in": "r²SCAN", "starting_structure": "a calculated one, made by putting other elements into a structure from the Materials Project or the Crystallography Open Database and relaxing it with the learned potential PET-OMat"}, "ground_state": {"method": "r²SCAN", "program": "dft", "energy_above_hull_meV_per_atom": 31, "band_gap_eV": 2.54, "band_gap_with_spin_orbit_eV": 2.55, "magnetic_order": "none"}, "notes_on_the_results": {"notes": ["With 2% less and more volume (steps of 0.02 in ln V), and the shape and atoms relaxed, the pressure changes by +1.47 and −1.33 GPa, which is a bulk modulus of 69.9 GPa. Each 1% of volume changes a by 0.47%, b by 0.08% and c by 0.46%, and the angles too.", "The r²SCAN gap changes by +22 meV when squeezed and by −15 meV when stretched, so dE/d ln V is −0.93 eV and dE/dP is 13.3 meV per GPa.", "The least direct gap changes by +24 meV when squeezed and by −17 meV when stretched, so its dE/d ln V is −1.02 eV and its dE/dP is 14.5 meV per GPa.", "A slope of under 1 eV in the volume is within the method's error, so even its sign is unsure."]}, "run_times": {"this_property": ["r²SCAN relaxation in a fixed cell, 5 runs (12 atoms, 288 k-points): from 29 s (6 steps) to 50 s (5 steps) on 4 vCPUs (Intel Xeon 6975P-C), summing to 3.1 min.", "r²SCAN relaxation in a fixed cell, 4 runs (12 atoms, 288 k-points, 2 steps): 9 to 10 s each on 16 vCPUs (AMD EPYC), summing to 38 s.", "r²SCAN single point with band energies, 3 runs (12 atoms, 60 k-points): from 14 s (bands at 72 k-points) to 16 s (bands at 79 k-points) on 4 vCPUs (AMD EPYC), summing to 46 s.", "Together these used 26 vCPU-minutes."]}}